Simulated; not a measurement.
{"material": "monolayer WSSe (Se side down) on Au(110)", "family": "contacts to monolayer semiconductors", "design": {"channel": "Se-down-WSSe", "contact": "Au", "face": "(110)"}, "system": "monolayer WSSe (Se side down) on Au(110)", "channel": "WSSe (Se side down)", "contact": "Au", "contact_structure": "fcc", "contact_face": "(110)", "method": "One unstrained sheet on a slab of the contact, relaxed in r²SCAN+rVV10 by our DFT code, with 0.1 eV of Gaussian smearing, from a structure that the learned potential PET-MAD had chosen and relaxed. The free sheet's HSE06 band edges, with spin–orbit shifts from r²SCAN in VASP, are placed by the electrostatic potential at the sheet's innermost atoms. The values are the cells' weighted mean.", "check_against_measurements": {"summary": "Against published spectra of 18 monolayers on clean conductors (such as those of Bruix et al.), hole barriers were 0.20 eV off (root mean square, and 0.64 at worst), and the change from one channel to another 0.13 eV off, while three monolayer transistors' electron barriers (Xing et al. and Liu et al.) were 0.16 to 0.63 eV under the calculated ones. The change from one contact to another is much less sure: in those spectra it was 0.23 eV off, no better than predicting no change (0.20), and in devices, mostly of thicker flakes that were calculated as one sheet, it was 0.34 eV off against 0.42, a gain that rests on one laboratory's series, with only 5 of 14 large calculated changes measured at half their size or more. One more measured contact gave no result, as its relaxation didn't settle. A later comparison, with one spectrum each of MoSSe, WSSe, PtTe₂, phosphorene, arsenene and PbI₂ (such as that of Sakano et al.), was worse: their hole barriers were 0.38 eV off (0.73 for phosphorene), and a change of channel 0.41 eV, against 0.73 for predicting none. Beyond those, only the dichalcogenides of Mo and W, PtSe₂, InSe and GaSe were compared. The other properties, the metallic compounds and most of the other contacts weren't.", "properties": {"electron barrier": {"bar": "missed, with an error of 0.23 eV in a change of contact in spectra, against 0.20 for predicting no change, though it met the bar in devices and, over all the spectra, for a change of channel", "least_change_taken_as_resolved": "0.45 eV"}, "hole barrier": {"bar": "missed, with an error of 0.23 eV in a change of contact in spectra, against 0.20 for predicting no change, though it met the bar in devices and, over all the spectra, for a change of channel", "least_change_taken_as_resolved": "0.45 eV"}}, "failed": {"a barrier's change between two contacts, against spectra": "an error in a change of 0.23 eV, against a bar of 0.40 and 0.20 for predicting no change, though it beat that against devices"}}, "limits": "This is an ideal, clean and static contact to an undoped sheet, unlike a metal that is evaporated straight onto one. The free sheet's edges are moved rigidly, which leaves out the contact's screening of the gap and the mixing of their states. Barriers read from transistors can be far lower. Only pure Fe, Co and Ni have spin, and no charge density wave is looked for, though a contact's free top layer can relax into one. The sheet can shift one thin slab's work function by up to about 0.3 eV.", "notes": ["its edges are moved with the potential at its middle, so once carriers enter a band that lies on one side, the barriers can be off by about 0.3 eV"], "caution": "Some of these results are doubtful; see the notes after them.", "definitions": "The electron barrier is the sheet's conduction edge less the Fermi level, and the hole barrier the Fermi level less its valence edge. The spacing is between the two facing planes of atoms. The work of separation parts the two without letting either relax.", "free_sheet": {"structure": "Janus 2H", "lattice_A": [3.233, 3.233], "ionisation_energy_eV": 5.216, "electron_affinity_eV": 3.286}, "values": {"electron_barrier_eV": 0.912, "hole_barrier_eV": 1.018, "work_function_of_slab_underside_eV": 5.079, "vacuum_level_change_on_adding_sheet_eV": -0.159, "rigid_work_of_separation_J_per_m2": 0.719, "spacing_between_outer_planes_A": 2.673}, "cells": [{"contact_thickness": "6 planes", "contact_strains": [-0.0143, -0.0342], "area_A2": 45.26, "weight": 0.5, "values": {"electron_barrier_eV": 0.902, "hole_barrier_eV": 1.028, "work_function_of_slab_underside_eV": 5.061, "vacuum_level_change_on_adding_sheet_eV": -0.157, "rigid_work_of_separation_J_per_m2": 0.677, "spacing_between_outer_planes_A": 2.692}, "largest_force_eV_per_A": 0.024, "structure_from_learned_potential": {"cell_A": [[0.0, 5.6, 0.0], [-8.082, -2.8, 0.0], [0.0, 0.0, 27.456]], "symbols": ["W", "S", "Se", "W", "S", "Se", "W", "S", "Se", "W", "S", "Se", "W", "S", "Se", "Au", "Au", "Au", "Au", "Au", "Au", "Au", "Au", "Au", "Au", "Au", "Au", "Au", "Au", "Au", "Au", "Au", "Au", "Au", "Au", "Au", "Au", "Au", "Au"], "positions_A": [[-13.785, 1.026, 18.913], [-13.784, 2.886, 20.456], [-13.772, 2.889, 17.22], [-10.543, 1.025, 18.914], [-10.545, 2.886, 20.456], [-10.554, 2.887, 17.221], [-12.165, 3.817, 18.925], [-12.165, 5.692, 20.449], [-12.163, 5.681, 17.236], [-7.314, 1.02, 18.916], [-7.315, 2.889, 20.451], [-7.324, 2.881, 17.219], [-8.933, 3.821, 18.916], [-8.931, 5.688, 20.452], [-8.922, 5.681, 17.22], [0.004, -0.006, 14.561], [-4.047, -0.001, 14.521], [-0.011, 2.793, 14.553], [-4.044, 2.799, 14.617], [-6.06, 1.403, 13.142], [-2.025, 4.199, 13.141], [-6.064, -1.402, 13.139], [-2.029, 1.402, 13.143], [-4.041, 0.0, 11.548], [0.0, 2.8, 11.548], [-4.041, 2.8, 11.548], [0.0, 5.6, 11.548], [-2.021, 4.2, 10.014], [-6.062, -1.4, 10.014], [-2.021, 1.4, 10.014], [-6.062, 1.4, 10.014], [0.0, 2.8, 8.391], [-4.041, 2.8, 8.391], [0.0, 0.0, 8.391], [-4.041, 0.0, 8.391], [-6.062, -1.4, 7.0], [-2.021, 1.4, 7.0], [-6.062, 1.4, 7.0], [-2.021, 4.2, 7.0]]}, "structure_after_dft": {"cell_A": [[0.0, 5.6, 0.0], [-8.082, -2.8, 0.0], [0.0, 0.0, 27.456]], "symbols": ["W", "S", "Se", "W", "S", "Se", "W", "S", "Se", "W", "S", "Se", "W", "S", "Se", "Au", "Au", "Au", "Au", "Au", "Au", "Au", "Au", "Au", "Au", "Au", "Au", "Au", "Au", "Au", "Au", "Au", "Au", "Au", "Au", "Au", "Au", "Au", "Au"], "positions_A": [[-13.783, 1.036, 18.906], [-13.78, 2.893, 20.445], [-13.776, 2.897, 17.196], [-10.542, 1.036, 18.908], [-10.546, 2.893, 20.444], [-10.551, 2.896, 17.197], [-12.163, 3.818, 18.912], [-12.163, 5.698, 20.431], [-12.162, 5.687, 17.219], [-7.309, 1.024, 18.912], [-7.313, 2.896, 20.436], [-7.32, 2.889, 17.208], [-8.934, 3.825, 18.91], [-8.931, 5.695, 20.438], [-8.923, 5.69, 17.208], [-0.002, -0.007, 14.517], [-4.042, -0.01, 14.502], [0.001, 2.792, 14.515], [-4.04, 2.794, 14.522], [-6.062, 1.394, 13.122], [-2.018, 4.198, 13.113], [-6.066, -1.402, 13.113], [-2.021, 1.394, 13.121], [-4.041, 0.0, 11.524], [0.0, 2.8, 11.524], [-4.041, 2.8, 11.524], [0.0, 5.6, 11.524], [-2.021, 4.2, 10.048], [-6.062, -1.4, 10.048], [-2.021, 1.4, 10.048], [-6.062, 1.4, 10.048], [0.0, 2.8, 8.431], [-4.041, 2.8, 8.431], [0.0, 0.0, 8.431], [-4.041, 0.0, 8.431], [-6.062, -1.4, 7.077], [-2.021, 1.4, 7.077], [-6.062, 1.4, 7.077], [-2.021, 4.2, 7.077]]}}, {"contact_thickness": "7 planes", "contact_strains": [-0.0143, -0.0342], "area_A2": 45.26, "weight": 0.5, "values": {"electron_barrier_eV": 0.922, "hole_barrier_eV": 1.008, "work_function_of_slab_underside_eV": 5.096, "vacuum_level_change_on_adding_sheet_eV": -0.162, "rigid_work_of_separation_J_per_m2": 0.761, "spacing_between_outer_planes_A": 2.654}, "largest_force_eV_per_A": 0.032, "structure_from_learned_potential": {"cell_A": [[0.0, 5.6, 0.0], [-8.082, -2.8, 0.0], [0.0, 0.0, 29.0]], "symbols": ["W", "S", "Se", "W", "S", "Se", "W", "S", "Se", "W", "S", "Se", "W", "S", "Se", "Au", "Au", "Au", "Au", "Au", "Au", "Au", "Au", "Au", "Au", "Au", "Au", "Au", "Au", "Au", "Au", "Au", "Au", "Au", "Au", "Au", "Au", "Au", "Au", "Au", "Au", "Au", "Au"], "positions_A": [[-13.762, 1.024, 20.457], [-13.76, 2.885, 22.0], [-13.748, 2.887, 18.764], [-10.52, 1.024, 20.457], [-10.521, 2.885, 22.0], [-10.531, 2.886, 18.764], [-12.141, 3.814, 20.469], [-12.141, 5.69, 21.992], [-12.14, 5.679, 18.781], [-7.29, 1.018, 20.46], [-7.291, 2.887, 21.995], [-7.3, 2.879, 18.762], [-8.909, 3.818, 20.46], [-8.908, 5.687, 21.995], [-8.898, 5.679, 18.764], [0.007, -0.006, 16.107], [-4.046, -0.0, 16.068], [-0.01, 2.794, 16.103], [-4.043, 2.799, 16.165], [-6.059, 1.402, 14.687], [-2.023, 4.198, 14.687], [-6.062, -1.403, 14.685], [-2.026, 1.401, 14.69], [-4.041, 0.0, 13.106], [0.0, 2.8, 13.106], [-4.041, 2.8, 13.106], [0.0, 5.6, 13.106], [-2.021, 4.2, 11.545], [-6.062, -1.4, 11.545], [-2.021, 1.4, 11.545], [-6.062, 1.4, 11.545], [0.0, 2.8, 10.014], [-4.041, 2.8, 10.014], [0.0, 0.0, 10.014], [-4.041, 0.0, 10.014], [-6.062, -1.4, 8.386], [-2.021, 1.4, 8.386], [-6.062, 1.4, 8.386], [-2.021, 4.2, 8.386], [-4.041, 2.8, 7.0], [0.0, 0.0, 7.0], [-4.041, 0.0, 7.0], [0.0, 2.8, 7.0]]}, "structure_after_dft": {"cell_A": [[0.0, 5.6, 0.0], [-8.082, -2.8, 0.0], [0.0, 0.0, 29.0]], "symbols": ["W", "S", "Se", "W", "S", "Se", "W", "S", "Se", "W", "S", "Se", "W", "S", "Se", "Au", "Au", "Au", "Au", "Au", "Au", "Au", "Au", "Au", "Au", "Au", "Au", "Au", "Au", "Au", "Au", "Au", "Au", "Au", "Au", "Au", "Au", "Au", "Au", "Au", "Au", "Au", "Au"], "positions_A": [[-13.76, 1.036, 20.416], [-13.756, 2.891, 21.956], [-13.748, 2.896, 18.706], [-10.517, 1.036, 20.416], [-10.521, 2.892, 21.956], [-10.528, 2.896, 18.706], [-12.138, 3.816, 20.424], [-12.139, 5.698, 21.942], [-12.138, 5.686, 18.732], [-7.284, 1.024, 20.421], [-7.288, 2.895, 21.947], [-7.299, 2.888, 18.718], [-8.91, 3.824, 20.421], [-8.906, 5.695, 21.948], [-8.895, 5.688, 18.718], [0.004, -0.009, 16.064], [-4.04, -0.011, 16.051], [-0.003, 2.792, 16.064], [-4.04, 2.794, 16.071], [-6.061, 1.393, 14.665], [-2.017, 4.198, 14.655], [-6.064, -1.402, 14.656], [-2.021, 1.393, 14.666], [-4.041, 0.0, 13.098], [0.0, 2.8, 13.098], [-4.041, 2.8, 13.098], [0.0, 5.6, 13.098], [-2.021, 4.2, 11.565], [-6.062, -1.4, 11.565], [-2.021, 1.4, 11.565], [-6.062, 1.4, 11.565], [0.0, 2.8, 10.067], [-4.041, 2.8, 10.067], [0.0, 0.0, 10.067], [-4.041, 0.0, 10.067], [-6.062, -1.4, 8.472], [-2.021, 1.4, 8.472], [-6.062, 1.4, 8.472], [-2.021, 4.2, 8.472], [-4.041, 2.8, 7.102], [0.0, 0.0, 7.102], [-4.041, 0.0, 7.102], [0.0, 2.8, 7.102]]}}], "notes_on_the_results": {"notes": ["the sheet is polar, so its ionisation energy and affinity are those of the side that faces the contact; on the free sheet's far side the vacuum level differs from that side's by +0.71 eV, in r²SCAN", "some of the sheet's atoms lie about a bond's length from the contact's, so mixed states may lie in its gap"]}, "run_times": ["starting structure from the learned potential PET-MAD, 2 runs (39 to 43 atoms): 33 to 37 s each on 16 vCPUs (AMD EPYC).", "r²SCAN+rVV10 relaxation in our DFT code, 2 runs (39 to 43 atoms): 193 to 229 s each on 16 vCPUs (Intel Xeon).", "r²SCAN+rVV10 single point in our DFT code, 2 runs (39 to 43 atoms): 202 to 242 s each on 16 vCPUs (Intel Xeon).", "r²SCAN+rVV10 single points on the whole and its two parts in our DFT code, 2 runs (39 to 43 atoms): 112 to 145 s each on 16 vCPUs (AMD EPYC)."]}